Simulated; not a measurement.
{"formula": "Ba2CrN3", "space_group": "P-1", "property": "dielectric response", "method": {"name": "r²SCAN perturbation theory, at 0 K", "program": "dft", "known_error": "In our tests against measurements, in r²SCAN, electronic permittivities over 5, in transition metals' compounds, were typically 16% too high (12 crystals), and static ones under 20 in those compounds were 13% off (10, mostly measured at room temperature)."}, "notes": ["In our tests on crystals that have gaps under 1.5 eV and no Pb or Bi, the electronic permittivity was up to 40% off.", "The indices and the reflectance, at normal incidence, hold well below the gap and above the vibrations, and the polarisability is by Clausius and Mossotti's relation. A single permittivity is a mean over directions, and the single index and the reflectance follow from the mean electronic permittivity. The principal indices are listed lowest first, and the birefringence is their spread.", "Tensors have x along a and y in the plane of a and b, and a Born tensor is that of the atom at its site's listed position, with a row for each direction of the field. An element's sites are numbered in the structure's order.", "The listed frequencies are harmonic, at Γ and transverse, with each degenerate set given once. Stability away from Γ wasn't calculated."], "caution": "Some of these results are doubtful; see the notes after them.", "structure": {"cell": {"a": 5.988, "b": 6.256, "c": 7.027, "alpha": 72.79, "beta": 67.5, "gamma": 63.74}, "sites": [["Ba", "2i", 0.0834, 0.1829, 0.1681], ["Ba", "2i", 0.34, 0.5591, 0.3065], ["Cr", "2i", 0.3671, 0.056, 0.6759], ["N", "2i", 0.1422, 0.3383, 0.732], ["N", "2i", 0.3169, 0.9221, 0.4968], ["N", "2i", 0.4046, 0.8493, 0.8932]], "relaxed_in": "r²SCAN", "starting_structure": "a guess, made by putting other elements into another crystal's structure, and relaxing or resizing it with learned potentials"}, "values": {"static_permittivity": 19.5, "electronic_permittivity": 6.8, "ionic_permittivity": 12.7, "refractive_index": 2.61, "principal_refractive_indices": [2.444, 2.574, 2.792], "birefringence": 0.348, "reflectance_below_the_gap": 0.199, "electronic_polarisability_Å3_per_formula_unit": 17.0, "static_permittivity_tensor": [[19.9, -1.1, 0.9], [-1.1, 19.8, -0.1], [0.9, -0.1, 18.8]], "electronic_permittivity_tensor": [[5.98, -0.04, 0.06], [-0.04, 6.81, 0.43], [0.06, 0.43, 7.61]], "born_charges_e": [{"site": "Ba1", "mean": 2.9, "tensor": [[3.12, -0.25, -0.17], [-0.02, 2.31, 0.51], [0.05, 0.43, 3.26]]}, {"site": "Ba2", "mean": 2.94, "tensor": [[2.85, 0.25, 0.18], [0.01, 3.46, -0.48], [0.08, -0.32, 2.51]]}, {"site": "Cr", "mean": 1.56, "tensor": [[-0.19, -0.51, -0.1], [-0.6, 3.0, -0.34], [0.11, -0.57, 1.89]]}, {"site": "N1", "mean": -2.84, "tensor": [[-1.83, 0.79, 0.15], [0.79, -4.63, -0.54], [0.17, -0.96, -2.04]]}, {"site": "N2", "mean": -1.82, "tensor": [[-2.45, -0.39, 0.03], [-0.43, -1.65, -0.02], [0.01, 0.11, -1.36]]}, {"site": "N3", "mean": -2.74, "tensor": [[-1.5, 0.1, -0.1], [0.24, -2.49, 0.87], [-0.42, 1.31, -4.25]]}], "infrared_active_frequencies_cm-1": [86, 91, 120, 143, 146, 163, 256, 270, 315, 401, 439, 462, 738, 750, 797], "permittivity_that_each_adds": [0.52, 1.17, 0.04, 3.42, 3.58, 2.51, 0.17, 0.01, 0.03, 0.04, 0.19, 0.04, 0.13, 0.52, 0.35], "other_optical_frequencies_cm-1": [75, 85, 94, 105, 122, 130, 157, 183, 207, 299, 340, 387, 415, 474, 552, 711, 754, 855], "highest_polar_longitudinal_frequency_cm-1": 865}, "ground_state": {"method": "r²SCAN", "program": "dft", "energy_above_hull_meV_per_atom": 0, "magnetic_order": "none"}, "notes_on_the_results": {"notes": ["The k-mesh may be coarse for the vibrations. It wasn't refined further, since a small error in their forces would change the static permittivity by under 4%.", "The least direct gap is only 0.80 eV in r²SCAN, whose gaps are usually too narrow, so the electronic permittivity and the figures that grow with it may be too large. In our tests r²SCAN's ε∞ was 7% above measurement in GaAs, but 29% in Cu₂O, whose band edge has d states.", "Of the 12.7 that the ions add to the mean permittivity, 3.58 comes from the vibration at 146 cm⁻¹ (kinetic energy 38% N, 34% Cr and 28% Ba), 3.42 from that at 143 cm⁻¹ (36% N, 32% Ba and 32% Cr) and 2.51 from that at 163 cm⁻¹ (36% Ba, 33% Cr and 31% N). The lowest vibration that adds 0.1 or more is at 86 cm⁻¹ (92% Ba), and adds 0.52. The polar vibrations' mean frequency, weighted by what each adds and taken over inverse squares, is 140 cm⁻¹.", "The lowest optical vibration's kinetic energy is 95% Ba, and the highest one's 87% N and 13% Cr.", "The structure's symmetry forbids piezoelectricity.", "The remaining notes are on the crystal's structure and ground state.", "Learned potentials relaxed some other structures of this formula and put them higher, and DFT didn't calculate them, so one may still be lower.", "At its size, the gap in r²SCAN is typically 20 to 40% too narrow, by our tests, and can be under half the real one."]}, "run_times": {"this_property": ["r²SCAN DFPT Γ-point phonons, permittivity and Born charges with their ground state (12 atoms, 210 k-points, further k-points of its own for the field's response): 1.8 min on 16 vCPUs (AMD EPYC)."]}}